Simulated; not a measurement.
{"formula": "Tl2CrUCl8", "space_group": "P-1", "property": "Bader charges", "method": {"name": "r²SCAN+U+rVV10 (U = 1 eV on Cr), with Bader's analysis of the density", "program": "our DFT code", "known_error": "In our tests on over 100 crystals, our DFT code's and VASP's mean charges of an element differed by 0.01 e in the median, and by about 0.3 e at most, in perchlorates, where our DFT code's match a calculation with all the electrons."}, "notes": ["Sites are numbered by element in the order of the structure's list, and are given only where an element's atoms differ by 0.05 e or more.", "A Bader charge is not an oxidation state: in a salt it's usually smaller, and in an alloy it also counts how the atoms share the space.", "Our own script averages the atoms' charges, and gives any maximum of the density on a bond between two like atoms of a non-metal or metalloid to those atoms.", "The values leave out spin–orbit coupling.", "The remaining notes are on the crystal's structure and ground state.", "A partly filled 5f shell has several states in r²SCAN, and a calculation can end in one that is up to 0.1 eV per atom above the lowest, with another gap and another ranking of the magnetic orders. In our tests against measurement, r²SCAN bound uranium's fluorides and chlorides too strongly, by 0.06 to 0.24 eV per atom, and most at its highest valences.", "The ground state's moments on uranium are the spins alone, without the orbital moments that spin–orbit coupling brings. The real moments on uranium, and their order, may be quite different, or they may vanish.", "r²SCAN puts the filled 5f levels of uranium too high and the empty ones too low, so the real gap may be much wider than r²SCAN's, as it was by 1.5 to 2 eV in our tests of three dioxides.", "r²SCAN+U+rVV10 can choose the wrong magnetic order, or give one to a crystal that really has none."], "caution": "The crystal's structure or ground state is in some doubt; see the notes after the results.", "structure": {"cell": {"a": 6.584, "b": 7.307, "c": 8.054, "alpha": 74.96, "beta": 71.6, "gamma": 75.06}, "sites": [["Tl", "2i", 0.3981, 0.3797, 0.8231], ["Cr", "1a", 0, 0, 0], ["U", "1b", 0, 0, 0.5], ["Cl", "2i", 0.1472, 0.6685, 0.0614], ["Cl", "2i", 0.1821, 0.6391, 0.5229], ["Cl", "2i", 0.2476, 0.0379, 0.6964], ["Cl", "2i", 0.275, 0.076, 0.1866]], "relaxed_in": "r²SCAN+U+rVV10 (U = 1 eV on Cr)", "starting_structure": "a calculated one from the Alexandria database"}, "values": {"mean_charges_e": {"Tl": 0.78, "Cr": 1.38, "U": 2.4, "Cl": -0.67}, "charges_of_unlike_sites_e": {"Cl1": -0.7, "Cl2": -0.63, "Cl3": -0.68, "Cl4": -0.66}, "mean_basin_volumes_Å3": {"Tl": 30.7, "Cr": 12.2, "U": 19.1, "Cl": 30.9}}, "ground_state": {"method": "r²SCAN+U+rVV10", "program": "our DFT code", "energy_above_hull_meV_per_atom": 58, "magnetic_order": "ferromagnetic", "kind_of_order_is_decided_in_this_method": false}, "notes_on_the_results": {"notes": ["The basins leave out 2% of the cell, where the density is under 0.001 electrons per bohr³.", "The remaining notes are on the crystal's structure and ground state.", "The magnetic order is undecided, since the lowest states are too close to rank with confidence."]}, "run_times": {"this_property": ["Our DFT code, r²SCAN+U+rVV10 single point with Bader charges (12 atoms, 144 k-points, spin-polarised): 59 s on 16 vCPUs (AMD EPYC)."]}}